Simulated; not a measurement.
{"reaction": "SeMe(SMe) → SeMe + SMe", "what": "Loss of SMe from (methanethiolato)(methyl)selenium as a radical, in the gas", "ligands": {"Me": "methyl", "SMe": "methanethiolato"}, "about": "Each species is calculated as one uncharged molecule in vacuum, in its lowest form found, whatever its form in a real solid, liquid or vapour. Molecules are chosen to fill series, and some have never been made.", "series": ["Loss of SMe from MMe(SMe) as a radical, in the gas", "Loss of X from SeMeX as a radical, in the gas", "Loss of SMe from Se(SMe)Z as a radical, in the gas"], "method": {"program": "The DFT code, in Gaussian basis sets, with all electrons and scalar relativity (X2C).", "structures": "Shapes, conformers and spins were searched with the learned potential OrbMol-v2. The lowest few of each spin were then relaxed in PBE0-D3(BJ), which also gave the harmonic vibrations. That used x2c-TZVPPall on C and H, and the energies' basis on other atoms.", "energies": "Single points on those structures, each with a search for lower electronic states, in x2c-TZVPPall (quadruple zeta from K on) with added diffuse functions, and with no counterpoise correction. Open shells are unrestricted, and so is a singlet where that lowers it. Each species has the spin that is lowest in ωB97M-V, which is the main method. ωB97M(2) is a double hybrid.", "CCSD(T)": "On restricted Hartree–Fock orbitals, in x2c-TZVPPall, plus MP2's change on going to x2c-QZVPPall with added diffuse functions. Hf to Hg instead have cc-pwCVTZ-PP and cc-pwCVQZ-PP, with core potentials. The valence is correlated, with any shells just under it, and the rest is frozen. It isn't extrapolated to a complete basis.", "thermal_terms": "An ideal gas at 1 bar, of rigid rotors with PBE0-D3(BJ)'s unscaled harmonic vibrations. The entropy of modes under about 100 cm⁻¹ is damped by Grimme's formula. Only one conformer counts, so entropies and free energies of floppy molecules are rough. All the methods share these terms, and the spin–orbit shift.", "charges_and_bond_orders": "Intrinsic charges and spin populations come from the DFT code's own form of intrinsic atomic orbitals, and bond orders are Wiberg–Mayer indices in similar orbitals.", "spin_orbit_coupling": "Only degenerate radicals' first-order lowering is counted, from their PBE0 orbitals, or for a free atom from the DFT code's built-in PBE atom."}, "check_against_measurements": "This reaction counts as unchecked, as the check had too few cases like it. On 36 measured main-group bond enthalpies (nearly all to H, halogens or alkyls, and none of them to Ga or In), ωB97M-V is off by a mean of 10 kJ/mol (3.1%), and passes the marks that were set beforehand.", "check_of_the_search": "Of 139 random reactions that were searched again, with 2.5 times the effort and other random starts, 0 of 263 species and 2 of 32 saddles came out over 4 kJ/mol lower. The largest fall in a barrier was 41 kJ/mol (13%). The reaction enthalpies moved by a mean of 0.1 kJ/mol (0.04%). That leaves out 1 whose repeat hadn't ended.", "products_less_reactants": {"enthalpy_at_298_K_kJ_per_mol": {"ωB97M-V": 227.8, "PBE0-D3(BJ)": 233.8, "r²SCAN-D4": 228.7, "ωB97M(2)": 235.9, "CCSD(T)": 230.3}, "agreement": "The 5 values agree on its sign. They span 8 kJ/mol, or 4% of ωB97M-V's.", "its_parts_kJ_per_mol": {"ωB97M-V electronic energy": 252.8, "spin–orbit shift": -12.6, "PBE0-D3(BJ) zero-point energy": -14.7, "heating to 298 K": 2.3}, "PBE0-D3(BJ)_entropy_at_298_K_J_per_mol_K": 146, "ωB97M-V_Gibbs_energy_at_1_bar_kJ_per_mol": {"298 K": 184, "500 K": 154, "700 K": 123}, "D3(BJ)_dispersion's_part_of_PBE0's_value_kJ_per_mol": 9.7}, "the_broken_bond_in_PBE0-D3(BJ)": {"ligand": "SMe", "distances_Å": {"Se–S": 2.173}, "bond_order": 1.02, "relaxed_force_constant_N_per_m": 239, "ligand's_intrinsic_charge_e": -0.05, "ligand's_Bader_charge_e": -0.12, "electronic_energy_to_part_the_unrelaxed_fragments_kJ_per_mol": 259, "their_relaxation_afterwards_kJ_per_mol": {"the rest": 0, "the ligand": -1}}, "ceilings_on_the_rate": {"method": "A rough ceiling, as no path was searched: the equilibrium constant, times the rate at which the two products would rejoin if every collision of hard spheres 5 Å across did so, and at most kT/h. A barrier to rejoining, a change of spin or the need to line up makes the real rate lower, perhaps by powers of ten. It's the forward rate alone, in the high-pressure limit, so a small molecule at a reactor's pressure can be far slower, and a surface far faster. The rates aren't checked against measurements, and an error of 10 kJ/mol changes one 8-fold at 300 °C. The methods share their entropies, whose error can be tenfold too, and isn't in the spread.", "200 °C": {"log10_of_the_rate_per_s": {"ωB97M-V": -7.6, "PBE0-D3(BJ)": -8.3, "r²SCAN-D4": -7.7, "ωB97M(2)": -8.5, "CCSD(T)": -7.9}, "spread_across_methods_in_powers_of_ten": 0.9, "in_ωB97M-V": {"set_by": "the products' parting", "ΔH_kJ_per_mol": 227, "log10_of_the_prefactor_of_exp(−ΔH/RT)_per_s": 17.5}}, "300 °C": {"log10_of_the_rate_per_s": {"ωB97M-V": -3.2, "PBE0-D3(BJ)": -3.8, "r²SCAN-D4": -3.3, "ωB97M(2)": -4.0, "CCSD(T)": -3.4}, "spread_across_methods_in_powers_of_ten": 0.7, "in_ωB97M-V": {"set_by": "the products' parting", "ΔH_kJ_per_mol": 226, "log10_of_the_prefactor_of_exp(−ΔH/RT)_per_s": 17.4}}, "400 °C": {"log10_of_the_rate_per_s": {"ωB97M-V": -0.1, "PBE0-D3(BJ)": -0.6, "r²SCAN-D4": -0.2, "ωB97M(2)": -0.8, "CCSD(T)": -0.3}, "spread_across_methods_in_powers_of_ten": 0.6, "in_ωB97M-V": {"set_by": "the products' parting", "ΔH_kJ_per_mol": 226, "log10_of_the_prefactor_of_exp(−ΔH/RT)_per_s": 17.4}}}, "species": [{"species": "SeMe(SMe)", "name": "(methanethiolato)(methyl)selenium", "formula": "C2H6SSe", "spin": "singlet", "starts_relaxed": {"by the learned potential": 24, "by DFT, until clearly higher": 1}, "in_PBE0-D3(BJ)": {"bonds_to_the_centre": [{"ligand": "Me", "count": 1, "distances_Å": {"Se–C": 1.948}, "bond_order": 0.99, "relaxed_force_constant_N_per_m": 249, "ligand's_intrinsic_charge_e": -0.07}, {"ligand": "SMe", "count": 1, "distances_Å": {"Se–S": 2.173}, "bond_order": 1.02, "relaxed_force_constant_N_per_m": 239, "ligand's_intrinsic_charge_e": -0.05}], "angles_degrees": {"C–Se–S": [100]}, "centre's_charge_e": {"intrinsic": 0.12, "Bader": 0.2}, "dipole_moment_D": 1.95, "highest_filled_level_eV": -6.5, "orbital_gap_eV": 5.75, "zero_point_energy_kJ_per_mol": 200.4, "entropy_at_298_K_J_per_mol_K": 352, "strongest_harmonic_infrared_bands_[cm⁻¹,km/mol]": [[966, 11], [1449, 17], [1469, 17], [3055, 18], [3067, 12]], "atoms_Å": "Se 0.000 0.000 0.000; C 1.825 -0.680 0.066; H 2.533 0.144 0.098; H 1.941 -1.325 0.932; H 1.970 -1.253 -0.850; C 0.599 2.647 1.546; S -0.103 1.024 1.913; H 1.640 2.563 1.238; H 0.018 3.154 0.778; H 0.549 3.217 2.475"}}, {"species": "SeMe", "name": "methylselenium", "formula": "CH3Se", "spin": "doublet", "⟨S²⟩_in_ωB97M-V": 0.753, "starts_relaxed": {"by the learned potential": 16, "by DFT, until clearly higher": 3}, "in_PBE0-D3(BJ)": {"bonds_to_the_centre": [{"ligand": "Me", "count": 1, "distances_Å": {"Se–C": 1.932}, "bond_order": 1.06, "relaxed_force_constant_N_per_m": 264, "ligand's_intrinsic_charge_e": -0.04}], "centre's_charge_e": {"intrinsic": 0.04, "Bader": 0.06}, "centre's_intrinsic_spin_population": 0.99, "dipole_moment_D": 1.49, "highest_filled_level_eV": -6.3, "orbital_gap_eV": 2.54, "zero_point_energy_kJ_per_mol": 92.3, "entropy_at_298_K_J_per_mol_K": 254, "strongest_harmonic_infrared_bands_[cm⁻¹,km/mol]": [[520, 29], [1366, 6], [1459, 12], [3056, 5], [3144, 7]], "atoms_Å": "Se 0.000 0.000 0.000; C -0.362 -0.458 -1.841; H -1.317 -0.046 -2.160; H 0.434 0.002 -2.432; H -0.327 -1.535 -1.984"}}, {"species": "SMe", "name": "methanethiyl radical", "formula": "CH3S", "smiles": "C[S]", "spin": "doublet", "⟨S²⟩_in_ωB97M-V": 0.753}], "run_times": ["search over shapes, conformers and spins, with the learned potential OrbMol-v2, 3 runs (5 to 10 atoms): 11 to 42 s each on 4 vCPUs (AMD EPYC, Intel Xeon).", "PBE0-D3(BJ) relaxations and vibrations, in the DFT code, 3 runs (5 to 10 atoms): 32 to 110 s each on 4 vCPUs (AMD EPYC).", "single points in four functionals, with PBE0's charges and bond orders, in the DFT code, 3 runs (5 to 10 atoms): 24 to 71 s each on 4 vCPUs (AMD EPYC).", "CCSD(T) in a triple-zeta basis, and MP2 in a quadruple-zeta one, in the DFT code (10 atoms): 41 s on 8 vCPUs (AMD EPYC).", "CCSD(T) in a triple-zeta basis, and MP2 in a quadruple-zeta one, in the DFT code, 2 runs (5 atoms): 15 to 53 s each on 4 vCPUs (AMD EPYC).", "PBE0-D3(BJ) single points of the two unrelaxed fragments, in the DFT code (5 atoms): 7 s on 4 vCPUs (AMD EPYC)."]}